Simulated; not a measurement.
{"formula": "LiMgCrO4", "space_group": "Cmcm", "property": "band gap", "method": {"name": "HSE06, without phonons or spin–orbit coupling", "program": "dft", "known_error": "In our tests on 44 magnetic insulators of 3d metals, HSE06 missed the measured gap, mostly an edge of absorption, by 0.7 eV on average, and was usually too wide."}, "notes": ["Whether the gap is direct is judged in the zone of the magnetic cell, which is twice as large as the crystal's primitive cell and folds its bands.", "Excitations within a partly filled d shell can absorb light far below this gap.", "The remaining notes are on the crystal's structure and ground state.", "r²SCAN+U can choose the wrong magnetic order, or give one to a crystal that really has none."], "structure": {"cell": {"a": 5.559, "b": 8.523, "c": 6.228}, "sites": [["Li", "4c", 0, 0.3468, 0.25], ["Mg", "4a", 0, 0, 0], ["Cr", "4c", 0, 0.6503, 0.25], ["O", "8f", 0, 0.245, 0.526], ["O", "8g", 0.244, 0.52, 0.25]], "relaxed_in": "r²SCAN+U (U = 1 eV on Cr)", "starting_structure": "a calculated one from the Open Quantum Materials Database"}, "values": {"band_gap_eV": 2.51, "gap_type": "direct", "least_direct_gap_eV": 2.51, "sizes_of_the_largest_moments_within_atomic_spheres_μB": {"Cr": 0.79}}, "ground_state": {"method": "r²SCAN+U", "program": "dft", "energy_above_hull_meV_per_atom": 59, "band_gap_eV": 0.72, "magnetic_order": "antiferromagnetic"}, "run_times": {"this_property": ["HSE06 single point with band energies (28 atoms, 24 k-points, bands at 4 k-points, spin-polarised): 70 s on 16 vCPUs (Intel Xeon)."]}}